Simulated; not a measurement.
{"formula": "Mg5CdS6", "space_group": "C2/m", "property": "effective masses", "method": {"name": "r²SCAN without spin–orbit coupling or phonons, as the bare bands' conductivity masses, averaged over each edge's carriers at 300 K", "program": "The DFT code and BoltzTraP2 26.3.1", "known_error": "In our tests against HSE06 with spin–orbit coupling, r²SCAN's mean masses were 8% off for the electrons of 12 semiconductors and 13% off for the holes of nine, which were mostly too light."}, "notes": ["A carrier's mass is the harmonic mean over directions.", "The distance to the next band is the least at one k-point, among the states within 0.1 eV of the edge.", "Coordinates of k are in the reciprocal axes of the conventional cell.", "The remaining notes are on the crystal's structure and ground state.", "The gap in r²SCAN is typically 20 to 30% too narrow, by our tests."], "values": {"electron_mass_mₑ": 0.38, "electron_masses_by_direction_mₑ": {"at 14° from a": 0.36, "at 14° from the normal to the ab plane": 0.37, "along b": 0.42}, "electron_density_of_states_mass_mₑ": 0.7, "effective_density_of_conduction_states_at_300_K_per_cm3": 1.5e+19, "conduction_bottom_at": "zone-boundary point k = (0.5, 0.5, −0.5)", "distance_to_the_next_conduction_band_eV": 1.85, "hole_mass_mₑ": 0.68, "hole_masses_by_direction_mₑ": {"at 34° from the normal to the ab plane": 0.33, "along b": 1.0, "at 34° from a": 2.3}, "hole_density_of_states_mass_mₑ": 0.89, "effective_density_of_valence_states_at_300_K_per_cm3": 2.1e+19, "valence_top_at": "zone-boundary point k = (0, 1, 0)", "distance_to_the_next_valence_band_eV": 0.41}, "structure": {"cell": {"a": 6.436, "b": 11.142, "c": 6.434, "beta": 109.55}, "sites": [["Mg", "2a", 0, 0, 0], ["Mg", "4g", 0, 0.3348, 0], ["Mg", "4h", 0, 0.1674, 0.5], ["Cd", "2d", 0, 0.5, 0.5], ["S", "4i", 0.244, 0, 0.7563], ["S", "8j", 0.2449, 0.1704, 0.2468]], "relaxed_in": "r²SCAN", "starting_structure": "a calculated one from the Alexandria database"}, "ground_state": {"method": "r²SCAN", "program": "dft", "energy_above_hull_meV_per_atom": 26, "magnetic_order": "none"}, "run_times": {"this_property": ["r²SCAN single point with band energies (12 atoms, 36 k-points, bands at 77 k-points): 13 s on 4 vCPUs (AMD EPYC).", "r²SCAN single point with band energies, 4 runs (12 atoms, 36 k-points): from 8 s (bands at 263 k-points) to 13 s (bands at 320 k-points) on 16 vCPUs (AMD EPYC), summing to 44 s.", "BoltzTraP2, band interpolation and Boltzmann transport (12 atoms, 4 bands, 585 irreducible k-points): 9 s on 4 vCPUs (AMD EPYC).", "Together these used 13 vCPU-minutes."]}}